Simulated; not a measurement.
{"formula": "Sc2Ti2SbAs", "space_group": "I4mm", "property": "plasma frequency and Fermi velocity", "method": {"name": "r²SCAN", "program": "The DFT code and BoltzTraP2 26.3.1", "known_error": "In our tests on 28 metals, its plasma frequencies missed the measured ones by 13% in the median and were mostly too high, most of all in the magnets Fe and FeSn, at 1.7 and 2.6 times the measured."}, "notes": ["BoltzTraP2 interpolated the bands from 979 irreducible k-points. The sums over the Fermi surface are at 300 K, without spin–orbit coupling. The plasma frequency is Drude's, unscreened. All electrons are taken to have one mean free path λ, which isn't calculated. Correlations that make electrons heavier are left out.", "These are the figures of the magnetic order that is given, and can change much with that order.", "The remaining notes are on the crystal's structure and ground state.", "r²SCAN can give a metal moments that are too large, or that the real one lacks, and can choose the wrong order."], "caution": "The crystal's structure or ground state is in some doubt; see the notes after the results.", "values": {"plasma_frequency_eV": 1.84, "rms_fermi_velocity_1e5_m_per_s": 2.21, "resistivity_times_mean_free_path_1e-16_ohm_m2": 34.8, "lowest_plasma_frequency_eV": 1.6, "highest_plasma_frequency_eV": 1.95, "resistivity_times_mean_free_path_along_best_axis_1e-16_ohm_m2": 31.3, "resistivity_times_mean_free_path_along_worst_axis_1e-16_ohm_m2": 44.9}, "structure": {"cell": {"a": 3.936, "c": 15.083}, "sites": [["Sc", "2a", 0, 0, 0], ["Sc", "2a", 0, 0, 0.3526], ["Ti", "4b", 0, 0.5, 0.1659], ["Sb", "2a", 0, 0, 0.8053], ["As", "2a", 0, 0, 0.5385]], "relaxed_in": "r²SCAN", "starting_structure": "a calculated one from the Open Quantum Materials Database"}, "ground_state": {"method": "r²SCAN", "program": "dft", "energy_above_hull_meV_per_atom": 33, "magnetic_order": "antiferromagnetic"}, "notes_on_the_results": {"notes": ["The plasma frequency is 1.95 eV in the ab plane and 1.60 along c, with a root mean square of 1.84. On their own k-mesh, these sums have 0.52 states per eV and atom at the Fermi level.", "The resistivity times λ is 31.3 × 10⁻¹⁶ Ω m² in the ab plane and 44.9 along c, with a harmonic mean of 34.8.", "The remaining notes are on the crystal's structure and ground state.", "In its magnetic order, a distortion shifts atoms by up to 0.03 Å, which is averaged out in the structure that is given."]}, "run_times": {"this_property": ["r²SCAN single point with band energies, 8 runs (24 atoms, 200 k-points, spin-polarised): from 3.3 min (bands at 55 k-points) to 8.3 min (bands at 490 k-points) on 16 vCPUs (AMD EPYC), summing to 52 min.", "BoltzTraP2, band interpolation and Boltzmann transport, 4 runs (24 atoms): from 4 s (24 bands, 55 irreducible k-points) to 10 s (26 bands, 979 irreducible k-points) on 4 vCPUs (Intel Xeon), summing to 23 s.", "Together these used 14 vCPU-hours."]}}